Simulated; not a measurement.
{"formula": "Zr2ON2", "space_group": "P1", "property": "point defect", "of": {"defect": "interstitial H"}, "method": {"name": "DD-RSH-CAM supercell at one k-point, with the atoms held where r²SCAN left them after a search in PBEsol, and corrected for its size", "program": "VASP 6.6.1, with our DFT code for the band gap and the permittivities, and pydefect 0.10.1 for the correction", "known_error": "Hydrogen's levels were 0.13 eV from measured ones on average in eight semiconductors."}, "notes": ["Charges from +1 to −1 were calculated, in a supercell of 80 atoms whose images lie 10.1 Å apart. There, at one mean-value k-point, away from Γ, VASP relaxed twelve defect structures with PBEsol, and then, with r²SCAN, the best at each charge that the defect held. A relaxation stops, often at its first step in the second functional, once it is predicted to gain under 4 meV more in the first or 8 meV in the second, and that gain is counted. One that runs out of steps may have up to 50 meV left. The size correction (after Kumagai and Oba) uses a static permittivity of 26 to 30 by axis.", "VASP then ran DD-RSH-CAM on three of the defect's structures and on the perfect cell, with the atoms held. Those are the states that were stable in r²SCAN or might become so, and the hybrid hasn't tested any other charge. The valence-band top is the perfect cell's highest level, moved by r²SCAN's step from its k-point to the true top, and the gap of 2.9 eV is DD-RSH-CAM's by our DFT code. DD-RSH-CAM's share of exact exchange falls from 100% at short range to 14% at long range, which is the inverse of the crystal's electronic permittivity, and is half way between at 0.3 Å. Where a band edge is made of d levels whose shell isn't full, DD-RSH-CAM's gap can be far too wide: by 1 to 3 eV in the monoxides from MnO to NiO (Liu et al., 2020, J. Phys.: Condens. Matter 32, 015502). In our tests it is 0.7 eV too wide in TiO₂, whose shell is empty, and in LiCoO₂, whose cobalt has no moment, it is 6.5 eV where HSE06 gives 4.2.", "Only its likeliest places were calculated, so a lower one may have been missed. Only the nearest neighbours are listed, so longer bonds may be left out.", "The remaining notes are on the crystal's structure and ground state.", "The gap in r²SCAN is typically 20 to 30% too narrow, by our tests."], "caution": "Some of these results are doubtful; see the notes after them.", "values": {"host_band_gap_eV": 2.94, "stable_charges": [1, -1], "transition_levels": [{"charges": "+1/-1", "above_valence_band_eV": 2.28, "below_conduction_band_eV": 0.66}]}, "structure": {"cell": {"a": 8.784, "b": 8.788, "c": 8.79, "alpha": 109.63, "beta": 109.41, "gamma": 109.35}, "sites": [["Zr", "1a", 0, 0, 0], ["Zr", "1a", 0.0012, 0.4944, 0.5106], ["Zr", "1a", 0.0302, 0.2719, 0.8198], ["Zr", "1a", 0.21, 0.2385, 0.5383], ["Zr", "1a", 0.2387, 0.0142, 0.7858], ["Zr", "1a", 0.2442, 0.5279, 0.2992], ["Zr", "1a", 0.2882, 0.8159, 0.0389], ["Zr", "1a", 0.4627, 0.7696, 0.749], ["Zr", "1a", 0.4892, 0.0564, 0.5672], ["Zr", "1a", 0.5119, 0.5708, 0.0764], ["Zr", "1a", 0.529, 0.2729, 0.3287], ["Zr", "1a", 0.7157, 0.7443, 0.5426], ["Zr", "1a", 0.7391, 0.5291, 0.7797], ["Zr", "1a", 0.7413, 0.0186, 0.2923], ["Zr", "1a", 0.7876, 0.3154, 0.0439], ["Zr", "1a", 0.9616, 0.7697, 0.2564], ["O", "1a", 0.0242, 0.7512, 0.0315], ["O", "1a", 0.2342, 0.5567, 0.0456], ["O", "1a", 0.2908, 0.3005, 0.824], ["O", "1a", 0.4725, 0.4809, 0.2714], ["O", "1a", 0.5227, 0.0641, 0.8366], ["O", "1a", 0.7342, 0.2477, 0.2363], ["O", "1a", 0.7813, 0.2852, 0.7797], ["O", "1a", 0.9894, 0.0372, 0.2551], ["N", "1a", 0.0071, 0.2542, 0.0601], ["N", "1a", 0.0186, 0.5684, 0.2999], ["N", "1a", 0.2052, 0.7559, 0.7557], ["N", "1a", 0.2159, 0.9833, 0.5178], ["N", "1a", 0.2618, 0.49, 0.5256], ["N", "1a", 0.2816, 0.0721, 0.0606], ["N", "1a", 0.4769, 0.3012, 0.5524], ["N", "1a", 0.4851, 0.7976, 0.5154], ["N", "1a", 0.5129, 0.0191, 0.324], ["N", "1a", 0.5205, 0.7866, 0.0185], ["N", "1a", 0.7003, 0.5104, 0.012], ["N", "1a", 0.72, 0.7672, 0.8053], ["N", "1a", 0.7611, 0.7989, 0.3323], ["N", "1a", 0.7878, 0.5335, 0.556], ["N", "1a", 0.974, 0.2637, 0.5613], ["N", "1a", 0.9777, 0.9957, 0.742]], "relaxed_in": "r²SCAN", "starting_structure": "a calculated one from the Materials Project"}, "ground_state": {"method": "r²SCAN", "program": "our DFT code", "energy_above_hull_meV_per_atom": 0, "magnetic_order": "none"}, "notes_on_the_results": {"notes": ["As the Fermi level rises through the gap, the defect's charge goes from +1 to −1. (+1/−1) lies 2.28 eV above the valence-band top and 0.66 eV below the conduction-band bottom. It takes more than one electron at once (negative U), and there the charge 0 lies 0.65 eV higher by a hydrogen-like estimate.", "Counting from the valence-band top, the study from r²SCAN's energies, in HSE06's gap of 2.6 eV, has (+1/−1) at 2.00 eV. That puts (+1/−1) 0.65 eV below HSE06's conduction-band bottom.", "At a charge of +1, it has 1 N at 1.05 Å. At a charge of −1, it has 4 Zr at 2.12 to 2.26 Å, 2 O at 2.36 to 2.45 Å and 4 N at 2.41 to 2.49 Å.", "Another form of this crystal is 2 meV per atom lower, so this one may be unstable to a distortion that this supercell can't hold."]}, "run_times": {"this_property": ["Our DFT code, r²SCAN DFPT permittivity and Born charges with their ground state (40 atoms, 3×3×3 k-mesh, further k-points of its own for the field's response): 77 s on 16 vCPUs (Intel Xeon).", "Our DFT code, RPA@r²SCAN dielectric matrix at one q-point with its ground state (40 atoms, 1 k-point, 2,180 empty bands, 100 eV screening cutoff): 62 s on 16 vCPUs (Intel Xeon).", "Our DFT code, DD-RSH-CAM single point (40 atoms, 3×3×3 k-mesh): 7.8 min on 32 vCPUs (Intel Xeon).", "Our DFT code, DD-RSH-CAM's screened stand-in single point with band energies (40 atoms, 3×3×3 k-mesh, bands at 2 k-points): 10 min on 32 vCPUs (Intel Xeon).", "Our DFT code, r²SCAN single point (40 atoms, 3×3×3 k-mesh): 23 s on 16 vCPUs (Intel Xeon).", "Our DFT code, HSE06 single point with band energies (40 atoms, 3×3×3 k-mesh, bands at 2 k-points): 7.7 min on 32 vCPUs (Intel Xeon).", "Our DFT code, r²SCAN single point with band energies (40 atoms, 48 k-points, bands at 4 k-points): 19 s on 16 vCPUs (Intel Xeon).", "Our DFT code, r²SCAN DFPT Γ-point phonons, permittivity and Born charges with their ground state (40 atoms, 3×3×3 k-mesh, further k-points of its own for the field's response): 8.4 min on 16 vCPUs (Intel Xeon).", "pydefect, finite-size charge corrections, 15 runs: 2 to 3 s each on 4 vCPUs, summing to 31 s.", "Its runs, timed or not, include those on the perfect crystal, and the semilocal search for the defect's structures."]}}